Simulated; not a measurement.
{"formula": "BaMg4Au4", "space_group": "P4_2/nmc", "property": "Bader charges", "method": {"name": "r²SCAN, with Bader's analysis of the density", "program": "our DFT code", "known_error": "In our tests on over 100 crystals, our DFT code's and VASP's mean charges of an element differed by 0.01 e in the median, and by about 0.3 e at most, in perchlorates, where our DFT code's match a calculation with all the electrons."}, "notes": ["A Bader charge is not an oxidation state: in a salt it's usually smaller, and in an alloy it also counts how the atoms share the space.", "Our own script averages the atoms' charges, and gives any maximum of the density on a bond between two like atoms of a non-metal or metalloid to those atoms.", "Electrons between the atoms, as in an electride, count as an atom's unless the density has a maximum there.", "The values leave out spin–orbit coupling."], "values": {"mean_charges_e": {"Ba": 1.35, "Mg": 1.52, "Au": -1.86}, "mean_basin_volumes_Å3": {"Ba": 28.8, "Mg": 7.1, "Au": 37.8}}, "structure": {"origin_choice": 2, "cell": {"a": 6.84, "c": 8.901}, "sites": [["Ba", "2a", 0.75, 0.25, 0.75], ["Mg", "8g", 0.25, 0.5014, 0.6289], ["Au", "8g", 0.25, 0.0496, 0.9333]], "relaxed_in": "r²SCAN", "starting_structure": "a calculated one from the Alexandria database"}, "ground_state": {"method": "r²SCAN", "program": "our DFT code", "energy_above_hull_meV_per_atom": 41, "magnetic_order": "none"}, "run_times": {"this_property": ["Our DFT code, r²SCAN single point with Bader charges (18 atoms, 200 k-points): 73 s on 4 vCPUs (Intel Xeon)."]}}